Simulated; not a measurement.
{"formula": "C12H12CrO6", "space_group": "R3c", "property": "Bader charges", "method": {"name": "r²SCAN+rVV10, with Bader's analysis of the density", "program": "our DFT code", "known_error": "In our tests on over 100 crystals, our DFT code's and VASP's mean charges of an element differed by 0.01 e in the median, and by about 0.3 e at most, in perchlorates, where our DFT code's match a calculation with all the electrons."}, "notes": ["Sites are numbered by element in the order of the structure's list, and are given only where an element's atoms differ by 0.05 e or more.", "A Bader charge is not an oxidation state: in a salt it's usually smaller, and in an alloy it also counts how the atoms share the space.", "Our own script averages the atoms' charges, and gives any maximum of the density on a bond between two like atoms of a non-metal or metalloid to those atoms.", "The remaining notes are on the crystal's structure and ground state.", "In a crystal of molecules, the gap in r²SCAN+rVV10 was typically 35 to 45% narrower than by G₀W₀ in our tests."], "values": {"mean_charges_e": {"Cr": 1.17, "H": 0.08, "C": 0.42, "O": -1.2}, "charges_of_unlike_sites_e": {"H1": 0.06, "H2": 0.07, "H3": 0.07, "H4": 0.12, "C1": 0.42, "C2": 0.81, "C3": 0.56, "C4": -0.11, "O1": -1.24, "O2": -1.16}, "mean_basin_volumes_Å3": {"Cr": 9.1, "H": 6.0, "C": 9.3, "O": 16.6}}, "structure": {"cell": {"a": 12.534, "c": 13.065}, "sites": [["Cr", "6a", 0, 0, 0.0029], ["H", "18b", 0.0159, 0.389, 0.096], ["H", "18b", 0.0311, 0.3044, 0.2926], ["H", "18b", 0.1675, 0.4208, 0.3524], ["H", "18b", 0.2081, 0.4371, 0.0391], ["C", "18b", 0.006, 0.4306, 0.0259], ["C", "18b", 0.0475, 0.136, 0.0808], ["C", "18b", 0.0579, 0.1293, 0.8659], ["C", "18b", 0.1302, 0.0577, 0.369], ["O", "18b", 0.0792, 0.2255, 0.1285], ["O", "18b", 0.082, 0.5198, 0.5293]], "relaxed_in": "r²SCAN+rVV10", "starting_structure": "a measured one from the Crystallography Open Database"}, "ground_state": {"method": "r²SCAN+rVV10", "program": "our DFT code", "energy_above_hull_meV_per_atom": 336, "magnetic_order": "none"}, "run_times": {"this_property": ["Our DFT code, r²SCAN+rVV10 single point with Bader charges (62 atoms, 80 k-points): 59 s on 16 vCPUs (Intel Xeon)."]}}